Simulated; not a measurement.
{"formula": "Rb3GaO3", "space_group": "C2/m", "property": "lattice thermal conductivity", "of": {"temperature_K": 300}, "method": {"name": "the phonons' Boltzmann equation with three-phonon, four-phonon and isotope scattering, and wave-like tunnelling between branches, on forces from r²SCAN", "program": "The DFT code, phono3py 4.13 and FourPhonon 1.3, with our own scripts for the force constants", "known_error": "In our test of r²SCAN near 300 K on 7 crystals with such strongly damped phonons, it was typically a factor of 1.4 from the measured value, and mostly too low."}, "notes": ["The crystal is taken as perfectly ordered, and any mixing of its elements on one kind of site, as in a solid solution, would usually lower the conductivity, and greatly if their masses differ widely.", "The conductivity is a mean over directions, for the perfect lattice as it is at 0 K, whether or not that survives to this temperature.", "The force constants were fitted to the forces in 100 randomly displaced supercells, with Born charges found by perturbation theory with r²SCAN.", "The strongest bonds set the cubic forces' share, which says little of a loosely held atom.", "The carriers' medians are weighted by the heat that each mode carries, and that of the free path needn't be the product of the other two. These medians follow whichever modes still carry the heat, so more scattering can raise them.", "Branches are counted from the lowest at each wavevector.", "The phonons' mesh has 630 wavevectors, and a listed mode's share of the heat is that of all its equivalent wavevectors together. The modes nearest Γ also stand for the longer waves that the mesh misses, so their shares, and those of the lowest frequencies, depend on the mesh. The four-phonon rates are sampled at random, so the lifetime and share of a mode that is scattered mostly that way can be far off.", "Tunnelling between branches is in the conductivity, and is left out of the shares of the heat and of the medians.", "An element's sites are numbered in the order in which the structure lists them.", "Wavevectors q are in the reciprocal axes of the conventional cell. After ≡ comes the shortest equivalent one.", "The remaining notes are on the crystal's structure and ground state.", "The gap in r²SCAN is typically 20 to 30% too narrow, by our tests."], "caution": "Some of these results are doubtful; see the notes after them.", "values": {"conductivity_W_per_m_K": 1.0, "conductivity_by_axis_W_per_m_K": {"a": 1.2, "b": 0.78, "c": 0.98}, "principal_conductivities_W_per_m_K": [0.78, 0.95, 1.3], "isotopically_pure_conductivity_W_per_m_K": 1.0, "conductivity_in_100_nm_grains_W_per_m_K": 0.91, "conductivity_by_axis_within_one_100_nm_grain_W_per_m_K": {"a": 1.1, "b": 0.69, "c": 0.88}, "frequency_below_which_heat_is_carried_in_100_nm_grains_cm-1": {"50%": 43, "90%": 312}, "percent_of_heat_by_the_lowest_three_branches_in_100_nm_grains": 57, "lattice_thermal_diffusivity_mm2_per_s": 0.56, "isochoric_heat_capacity_MJ_per_m3_K": 1.82, "heat_carriers": {"median_free_path_nm": 6.4, "median_speed_km_per_s": 2.0, "median_lifetime_ps": 3.2, "percent_of_heat_capacity_that_carries_half_the_heat": 1.3}, "frequency_below_which_heat_is_carried_cm-1": {"50%": 38, "90%": 298}, "percent_of_heat_by_frequency_cm-1": {"0 to 50": 61, "50 to 100": 19, "100 to 150": 5, "150 to 200": 1, "200 to 250": 1, "250 to 300": 3, "300 to 350": 4, "350 to 400": 0, "400 to 450": 0, "450 to 500": 1, "over 500": 4}, "percent_of_heat_by_branch": {"1": 19, "2": 25, "3": 18, "4": 3, "5": 3, "6": 2, "7 to 42": 29}, "modes_that_carry_the_most_heat": [{"branch": 3, "at": "q = (0, 0, 1/9)", "equivalent_wavevectors": 2, "frequency_cm-1": 20, "speed_km_per_s": 3.6, "lifetime_ps": 21, "percent_of_heat": 2.9}, {"branch": 3, "at": "q = (0, 1/5, 0)", "equivalent_wavevectors": 2, "frequency_cm-1": 21, "speed_km_per_s": 3.5, "lifetime_ps": 19, "percent_of_heat": 2.6}, {"branch": 2, "at": "q = (0, 0, 1/9)", "equivalent_wavevectors": 2, "frequency_cm-1": 13, "speed_km_per_s": 2.6, "lifetime_ps": 32, "percent_of_heat": 2.2}, {"branch": 2, "at": "q = (0, 1/5, 1/9)", "equivalent_wavevectors": 4, "frequency_cm-1": 16, "speed_km_per_s": 2.0, "lifetime_ps": 27, "percent_of_heat": 2.1}, {"branch": 3, "at": "q = (1/7, 0, 0)", "equivalent_wavevectors": 2, "frequency_cm-1": 27, "speed_km_per_s": 4.0, "lifetime_ps": 9.9, "percent_of_heat": 2.0}, {"branch": 1, "at": "q = (0, 1/5, 1/9)", "equivalent_wavevectors": 4, "frequency_cm-1": 15, "speed_km_per_s": 2.9, "lifetime_ps": 12, "percent_of_heat": 1.9}, {"branch": 3, "at": "q = (0, 1/5, 1/9)", "equivalent_wavevectors": 4, "frequency_cm-1": 28, "speed_km_per_s": 3.5, "lifetime_ps": 7.1, "percent_of_heat": 1.6}, {"branch": 2, "at": "q = (1/7, 0, 0)", "equivalent_wavevectors": 2, "frequency_cm-1": 16, "speed_km_per_s": 2.4, "lifetime_ps": 23, "percent_of_heat": 1.6}], "heat_capacity_weighted_anharmonic_linewidth_percent_of_frequency": 6.0, "cubic_forces_at_classical_thermal_displacements_percent_of_harmonic": 21, "four_phonon_percent_of_heat_carrying_phonons_scattering": 17, "tunnelling_percent_of_conductivity": 25}, "structure": {"cell": {"a": 7.403, "b": 11.461, "c": 6.795, "beta": 103.7}, "sites": [["Rb", "4g", 0, 0.1935, 0], ["Rb", "4h", 0, 0.2624, 0.5], ["Rb", "4i", 0.3719, 0, 0.1539], ["Ga", "4i", 0.1644, 0, 0.6483], ["O", "4i", 0.097, 0, 0.356], ["O", "8j", 0.2163, 0.368, 0.2342]], "relaxed_in": "r²SCAN", "starting_structure": "a calculated one from the Materials Project"}, "ground_state": {"method": "r²SCAN", "program": "dft", "energy_above_hull_meV_per_atom": 0, "magnetic_order": "none"}, "notes_on_the_results": {"notes": ["The direction of the lowest principal value lies along b.", "The conductivity would be 18% higher without four-phonon scattering, and 1% lower in the relaxation-time approximation.", "Our own correction for the longest sound waves, which phono3py's mesh samples poorly, gives 9% of the conductivity.", "The grains' walls are taken to scatter every phonon. The conductivity in grains includes 0.26 W/(m K) of tunnelling, which was calculated again with the walls' scattering added to the modes' widths. The values by axis within one grain include tunnelling.", "Tunnelling isn't calculated again for the mean values without four-phonon scattering and with one isotope of each element, but is held at 0.26 W/(m K).", "By the fitted force constants, the lowest optical mode at Γ is 45 cm⁻¹, with 98% of its kinetic energy on Rb (53% on Rb3 and 26% on Rb1); and the lowest mode of the waves that double the cell, at the zone-boundary point q = (1, 0, 0) ≡ (0, 1, 0), is 7 cm⁻¹, with 80% of its kinetic energy on Rb (51% on Rb2 and 15% on Rb1) and 18% on O (11% on O2). Under 40 cm⁻¹ the fit can be off by tens of cm⁻¹, and can hide a weak instability. A mode can be low because its atoms are heavy, so these shares needn't show which atom is held most loosely.", "At 300 K its phonons are strongly damped. Heat then also shifts their frequencies, which is left out, and can change the value by a third or more.", "In its harmonic spectrum, by frozen waves, a mode at Γ or on the zone's boundary is too soft, beside the calculation's noise, to be sure of its frequency or that it's real."]}, "run_times": {"this_property": ["Drawing of randomly displaced supercells: 2 s on 4 vCPUs (AMD EPYC).", "r²SCAN single point, 58 runs: from 7 s (70 atoms, 4 k-points) to 22 s (70 atoms, 9 k-points) on 16 vCPUs, summing to 12 min.", "r²SCAN single point, 46 runs: from 15 s (42 atoms, 4 k-points) to 33 s (56 atoms, 4 k-points) on 4 vCPUs (AMD EPYC), summing to 18 min.", "r²SCAN DFPT permittivity and Born charges with their ground state (14 atoms, 36 k-points, further k-points of its own for the field's response): 33 s on 4 vCPUs (AMD EPYC 9R45).", "phono3py and FourPhonon, phonon Boltzmann transport with three-phonon scattering and randomly sampled four-phonon processes, after a fit of force constants to given forces (14 atoms, 630 three-phonon q-points): 7.5 min on 16 vCPUs (Intel Xeon).", "Together these used 6.4 vCPU-hours."]}}